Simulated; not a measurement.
{"material": "amorphous SiO₂/largely crystalline HfO₂ with an oxide layer of 50% Be and 50% Nb, at 10.9×10¹⁴ cations/cm²", "family": "thinner and thicker dipole layers between amorphous silica and largely crystalline hafnia", "design": {"dopant": "Nb", "codopant": "Be", "share": 50, "cations": 12}, "added_cations_1e14_per_cm2": {"Be": 5.44, "Nb": 5.44}, "method": "Learned potentials made this structure. NEP89 quenched the two films, and PET-MAD relaxed them, and then, with every mass set to 25 u, melted the middle of the stack at 5000 K, held it at 3200 K for 4.5 ps, cooled it to 1400 K in 9 ps and then to 100 K, and relaxed it. r²SCAN at 500 eV (PAW, Γ point, dipole correction) then relaxed it for up to 12 steps, towards 0.12 eV/Å. Atoms tagged 0 stayed where the potentials put them, and those tagged 2 moved as one body. The undoped stacks' and crystalline oxides' values were calculated beforehand in the DFT code, with the same PAW files. A threshold shift is the vacuum step of a blank, which is the same stack with a layer of HfO₂, less this stack's. The blank's layer has as many cations as this one. What HSE06 adds to the blank is taken from a blank with eight. No cell was tested for whether bonds still join the silica to the hafnia.", "check_against_measurements": "At this dose the method failed its check. With La, Al and Y, mean shifts from the blank were 0.37 V off, where predicting no shift gives 0.29, though the three came out in the measured order. From the stack with no layer, which wasn't the check's zero, they were 0.20 V off. The measured values were interpolated or scaled from other doses, and the other elements and quantities are unchecked at this one. No measured shift was compared for Be. No measured shift was compared for Nb.", "limits": "There is no silicon channel, gate metal or fixed charge, and the layer was put at the interface by hand. The potentials have no explicit long-range electrostatics. PET-MAD's energies favour large dipoles more than r²SCAN's do, so it probably exaggerates differences between layers. The slab's free faces can set its gap. The melt's height is fixed by an assumed volume for each oxide, which the added thickness mostly repeats.", "note": "This is one small glass. Its step scatters from glass to glass by 0.6 to 1.2 V, depending on the layer, so only the mean of many is a prediction. A state's shares are as the DFT code divides it among the atoms, and another division would give other shares.", "zero_of_the_shifts": "The blank only adds HfO₂ to HfO₂, which should shift nothing, yet its vacuum step lies 0.41 ± 0.05 V from that of the stack with no layer, for an unknown cause. So the zero of these shifts is unsure by about that much, and those from the blank were mostly more negative than the measured ones. This layer's mean shift is negative from the blank and positive from the stack with no layer, so the calculation doesn't show which way it moves a threshold.", "threshold_shift_of_all_cells_V": {"mean": -0.128, "standard_error": 0.07, "cells": 126, "mean_from_the_stack_with_no_layer": 0.292}, "r2SCAN": {"vacuum_step_hafnia_less_silica_eV": -2.47, "slab_gap_eV": 3.064, "highest_filled_state_shares": {"O": 0.96, "Si": 0.03, "Hf": 0.0, "Nb": 0.0, "Be": 0.01}, "lowest_empty_state_shares": {"O": 0.32, "Si": 0.0, "Hf": 0.07, "Nb": 0.61, "Be": 0.01}, "threshold_shift_V": 1.13, "largest_force_left_eV_per_angstrom": 0.084, "dopants": {"Be": {"effective_coordination_number": 3.03, "oxygen_bond_angstrom": 1.564, "share_of_its_oxygens_on_Si": 0.31, "share_of_its_oxygens_on_Hf": 0.38}, "Nb": {"effective_coordination_number": 5.04, "oxygen_bond_angstrom": 1.95, "share_of_its_oxygens_on_Si": 0.14, "share_of_its_oxygens_on_Hf": 0.57}}, "Si_O_Si_bridges": 44, "oxygens_on_one_Si": 8, "O_O_bonds": 0}, "structure_from_the_learned_potentials": {"cell_angstrom": [10.5, 10.5, 30.0], "elements": "O O O O O O O O O O Si O O Si O Si O Si Si Si O O Si O Si Si O O O O O O O O O Si Si Si Si O O O O Si Si Si Si O O O O O O Si O Si Si Si O Si Si O O O Si O O O O O O O Hf O O Hf O O O Hf Hf O Hf O Hf Hf Hf Hf O Hf O O Hf O O O Hf Hf Hf O O O O O O O O O O O O Hf Hf O Hf Hf O O O Hf O O Hf O O O O O Hf O O O O O O Hf O O Hf O O O O Hf O Nb O Nb Be O Be Nb Be Nb Nb O O Be O O Nb O O O O O O O O O O O O Be O O Be", "tags": "000000101001100110010111001110000001011111110011010100101011101010111111111211222211112211212122112222211112221211221211111121212122122122112222111111111111111111111111111111111", "positions_angstrom": [[5.554, 1.892, 6.389], [6.562, 4.452, 5.881], [10.26, 9.547, 7.826], [0.335, 1.472, 8.945], [4.855, 10.169, 7.753], [3.696, 0.195, 5.413], [9.703, 4.666, 11.97], [0.95, 10.071, 5.499], [1.455, 8.842, 12.733], [6.982, 8.707, 7.854], [5.445, 3.518, 6.683], [3.172, 1.685, 19.086], [4.917, 1.399, 11.339], [2.313, 3.588, 6.317], [0.058, 5.784, 8.092], [3.423, 7.374, 9.792], [4.57, 3.335, 14.891], [0.138, 5.9, 6.477], [1.889, 1.726, 8.549], [5.072, 8.331, 13.515], [4.656, 7.613, 8.658], [2.008, 7.125, 9.027], [0.489, 8.224, 13.874], [7.908, 3.898, 10.073], [2.177, 0.62, 5.873], [10.296, 10.442, 9.155], [5.669, 5.019, 12.733], [2.453, 0.608, 11.886], [9.23, 2.106, 11.342], [8.821, 9.131, 5.796], [3.919, 3.954, 6.225], [5.776, 3.847, 8.273], [0.394, 7.495, 6.128], [2.238, 0.575, 7.481], [6.264, 9.827, 5.613], [5.682, 10.47, 11.497], [7.304, 8.705, 6.241], [3.361, 1.78, 11.187], [0.794, 6.127, 9.467], [7.627, 3.412, 12.859], [8.872, 10.472, 9.903], [6.15, 5.712, 10.145], [3.162, 8.698, 10.73], [2.59, 4.866, 11.306], [7.601, 5.665, 6.323], [6.919, 4.729, 9.077], [8.723, 0.567, 11.421], [4.938, 9.785, 12.774], [7.612, 5.646, 7.945], [3.622, 6.025, 10.717], [9.173, 5.46, 5.876], [9.633, 10.365, 12.514], [2.057, 3.175, 7.864], [10.387, 9.056, 6.284], [0.864, 9.772, 10.208], [5.102, 0.3, 6.269], [6.299, 6.133, 11.707], [5.566, 8.991, 8.619], [1.437, 4.801, 10.151], [1.955, 9.614, 11.393], [8.592, 3.551, 11.541], [7.103, 7.134, 5.786], [5.642, 7.496, 12.236], [1.957, 2.213, 5.45], [9.49, 6.287, 11.895], [1.336, 4.87, 5.967], [5.753, 9.583, 10.123], [7.887, 6.41, 11.867], [3.164, 3.346, 11.568], [10.253, 6.788, 10.539], [3.024, 1.623, 9.634], [7.186, 0.394, 11.866], [3.215, 5.588, 20.449], [3.197, 9.389, 18.866], [6.164, 9.818, 18.615], [1.382, 7.167, 23.055], [1.16, 3.192, 14.281], [0.16, 6.452, 18.715], [8.381, 5.801, 24.531], [10.132, 4.502, 24.16], [4.884, 1.918, 23.058], [4.884, 5.798, 24.527], [8.212, 3.443, 18.576], [8.415, 1.512, 20.933], [10.149, 5.376, 20.437], [1.522, 8.053, 19.115], [6.63, 9.751, 24.157], [6.634, 4.505, 24.158], [10.172, 3.635, 19.128], [6.67, 0.427, 20.354], [6.63, 8.278, 22.765], [1.508, 4.4, 20.65], [1.381, 1.916, 23.059], [1.191, 9.57, 20.392], [1.38, 8.607, 24.58], [8.379, 0.549, 24.534], [6.624, 5.579, 20.496], [9.946, 0.229, 20.502], [10.129, 9.752, 24.158], [3.132, 3.028, 22.774], [10.132, 3.028, 22.772], [8.378, 8.608, 24.577], [4.885, 3.358, 24.584], [4.866, 6.982, 20.86], [8.268, 9.472, 20.364], [6.767, 7.243, 19.237], [1.699, 3.392, 17.059], [4.878, 0.549, 24.53], [10.132, 8.278, 22.768], [3.131, 8.279, 22.768], [3.82, 7.636, 14.202], [8.381, 7.166, 23.053], [3.05, 0.257, 20.441], [0.882, 1.058, 16.54], [4.88, 7.167, 23.053], [3.133, 4.502, 24.16], [1.251, 1.598, 20.785], [1.382, 5.797, 24.528], [8.08, 0.018, 16.417], [4.907, 2.938, 19.244], [0.318, 8.632, 17.438], [10.215, 4.832, 15.866], [6.659, 6.193, 17.153], [1.412, 6.921, 20.883], [8.382, 3.359, 24.584], [4.907, 9.6, 20.7], [10.129, 5.749, 22.572], [6.185, 8.631, 14.736], [8.382, 1.916, 23.06], [4.917, 1.614, 20.89], [1.381, 3.356, 24.587], [3.124, 0.5, 22.573], [6.743, 2.012, 19.031], [3.132, 5.751, 22.574], [10.127, 0.5, 22.574], [1.591, 3.01, 19.167], [4.881, 8.606, 24.581], [6.629, 0.5, 22.574], [9.855, 6.562, 16.823], [8.528, 6.886, 20.921], [1.378, 0.548, 24.532], [6.633, 5.75, 22.57], [6.634, 3.029, 22.77], [3.13, 9.754, 24.158], [8.13, 7.562, 16.602], [3.583, 4.173, 16.473], [9.94, 7.197, 13.16], [0.194, 2.992, 15.8], [5.404, 1.974, 15.948], [6.811, 2.289, 15.269], [8.169, 1.671, 15.761], [6.389, 9.492, 16.417], [9.804, 0.215, 13.937], [10.094, 10.325, 16.753], [4.872, 8.366, 19.216], [1.213, 7.336, 15.029], [6.34, 4.57, 18.649], [1.872, 4.542, 13.945], [8.278, 4.416, 20.504], [6.878, 5.19, 15.354], [6.317, 3.918, 14.164], [3.252, 6.971, 18.938], [2.004, 5.36, 12.704], [3.255, 4.251, 18.786], [5.397, 7.964, 17.264], [9.52, 1.436, 14.879], [10.283, 9.445, 14.78], [5.301, 0.368, 16.113], [9.85, 0.443, 18.545], [4.91, 4.399, 20.749], [4.749, 2.722, 17.198], [8.88, 2.629, 16.875], [4.658, 5.538, 16.868], [7.928, 8.01, 20.063], [2.652, 5.222, 15.143], [8.469, 5.353, 17.763], [2.67, 6.787, 14.7]]}, "structure_after_r2SCAN": {"cell_angstrom": [10.5, 10.5, 30.0], "elements": "O O O O O O O O O O Si O O Si O Si O Si Si Si O O Si O Si Si O O O O O O O O O Si Si Si Si O O O O Si Si Si Si O O O O O O Si O Si Si Si O Si Si O O O Si O O O O O O O Hf O O Hf O O O Hf Hf O Hf O Hf Hf Hf Hf O Hf O O Hf O O O Hf Hf Hf O O O O O O O O O O O O Hf Hf O Hf Hf O O O Hf O O Hf O O O O O Hf O O O O O O Hf O O Hf O O O O Hf O Nb O Nb Be O Be Nb Be Nb Nb O O Be O O Nb O O O O O O O O O O O O Be O O Be", "tags": "000000101001100110010111001110000001011111110011010100101011101010111111111211222211112211212122112222211112221211221211111121212122122122112222111111111111111111111111111111111", "positions_angstrom": [[5.554, 1.892, 6.389], [6.562, 4.452, 5.881], [10.26, 9.547, 7.826], [0.335, 1.472, 8.945], [4.855, 10.169, 7.753], [3.696, 0.195, 5.413], [9.737, 4.588, 11.877], [0.95, 10.071, 5.499], [1.589, 8.685, 12.584], [6.982, 8.707, 7.854], [5.445, 3.518, 6.683], [3.763, 1.399, 18.749], [4.927, 1.397, 11.339], [2.313, 3.588, 6.317], [0.058, 5.784, 8.092], [3.441, 7.385, 9.756], [4.884, 3.087, 14.6], [0.138, 5.9, 6.477], [1.889, 1.726, 8.549], [5.242, 8.298, 13.417], [4.656, 7.613, 8.658], [2.014, 7.142, 9.021], [0.671, 8.056, 13.733], [8.026, 3.845, 9.897], [2.177, 0.62, 5.873], [10.296, 10.442, 9.155], [5.783, 5.096, 12.832], [2.479, 0.581, 11.888], [9.368, 2.009, 11.278], [8.821, 9.131, 5.796], [3.919, 3.954, 6.225], [5.776, 3.847, 8.273], [0.394, 7.495, 6.128], [2.238, 0.575, 7.481], [6.264, 9.827, 5.613], [5.728, 10.49, 11.473], [7.304, 8.705, 6.241], [3.374, 1.776, 11.186], [0.817, 6.131, 9.445], [7.576, 3.274, 12.495], [8.849, 10.433, 9.845], [6.19, 5.623, 10.201], [3.242, 8.751, 10.634], [2.668, 4.888, 11.261], [7.601, 5.665, 6.323], [6.919, 4.729, 9.077], [8.752, 0.498, 11.367], [5.055, 9.786, 12.783], [7.612, 5.646, 7.945], [3.674, 6.037, 10.658], [9.173, 5.46, 5.876], [9.634, 10.16, 12.383], [2.057, 3.175, 7.864], [10.387, 9.056, 6.284], [0.884, 9.774, 10.184], [5.102, 0.3, 6.269], [6.375, 6.131, 11.718], [5.566, 8.991, 8.619], [1.466, 4.824, 10.165], [2.019, 9.604, 11.312], [8.704, 3.455, 11.328], [7.103, 7.134, 5.786], [5.676, 7.518, 12.062], [1.957, 2.213, 5.45], [9.54, 6.214, 11.85], [1.336, 4.87, 5.967], [5.792, 9.606, 10.109], [7.954, 6.41, 11.877], [3.218, 3.363, 11.521], [10.269, 6.777, 10.515], [3.01, 1.603, 9.646], [7.223, 0.447, 11.842], [3.802, 5.279, 20.077], [3.812, 9.102, 18.525], [6.755, 9.553, 18.258], [2.019, 6.855, 22.683], [1.756, 2.988, 13.941], [0.824, 6.173, 18.303], [9.018, 5.489, 24.159], [10.769, 4.19, 23.788], [5.521, 1.606, 22.686], [5.521, 5.486, 24.156], [8.799, 3.204, 18.25], [9.036, 1.212, 20.583], [10.768, 5.111, 20.045], [2.139, 7.776, 18.768], [7.267, 9.438, 23.785], [7.271, 4.193, 23.786], [10.748, 3.408, 18.808], [7.292, 0.149, 19.972], [7.267, 7.966, 22.394], [2.11, 4.105, 20.289], [2.018, 1.604, 22.688], [1.814, 9.278, 20.054], [2.017, 8.295, 24.208], [9.017, 0.237, 24.163], [7.226, 5.295, 20.127], [10.587, -0.054, 20.154], [10.767, 9.44, 23.786], [3.77, 2.715, 22.402], [10.769, 2.716, 22.4], [9.016, 8.295, 24.206], [5.522, 3.046, 24.213], [5.47, 6.686, 20.499], [8.94, 9.199, 19.873], [7.373, 6.988, 18.918], [2.18, 3.036, 16.742], [5.515, 0.236, 24.158], [10.769, 7.966, 22.396], [3.769, 7.967, 22.396], [4.013, 7.616, 14.154], [9.018, 6.854, 22.681], [3.675, -0.033, 20.081], [1.355, 0.762, 15.972], [5.518, 6.854, 22.682], [3.77, 4.19, 23.788], [1.893, 1.306, 20.479], [2.019, 5.485, 24.157], [8.625, -0.146, 16.155], [5.495, 2.654, 18.887], [0.817, 8.496, 17.249], [10.747, 4.567, 15.496], [7.251, 5.932, 16.795], [2.035, 6.63, 20.512], [9.02, 3.047, 24.213], [5.541, 9.306, 20.35], [10.766, 5.437, 22.201], [6.534, 8.42, 14.482], [9.019, 1.603, 22.688], [5.538, 1.311, 20.523], [2.018, 3.044, 24.216], [3.761, 0.188, 22.202], [7.341, 1.745, 18.683], [3.769, 5.439, 22.202], [10.764, 0.188, 22.203], [2.129, 2.685, 18.813], [5.518, 8.294, 24.209], [7.266, 0.188, 22.202], [10.424, 6.322, 16.441], [9.184, 6.629, 20.543], [2.016, 0.235, 24.16], [7.27, 5.438, 22.198], [7.271, 2.717, 22.399], [3.767, 9.441, 23.786], [8.692, 7.351, 16.282], [4.052, 3.932, 16.202], [10.069, 7.032, 13.141], [0.687, 2.724, 15.372], [5.892, 1.695, 15.682], [7.242, 2.149, 15.039], [8.642, 1.574, 15.441], [6.945, 9.264, 16.138], [10.062, 0.075, 13.719], [10.604, 10.134, 16.552], [5.469, 8.049, 18.881], [1.416, 7.145, 14.885], [6.919, 4.3, 18.298], [2.234, 4.453, 13.84], [8.869, 4.156, 20.175], [7.543, 4.978, 15.04], [6.601, 3.796, 13.98], [3.87, 6.679, 18.578], [2.193, 5.431, 12.703], [3.803, 3.962, 18.412], [5.969, 7.683, 16.967], [9.899, 1.451, 14.414], [10.552, 9.319, 14.598], [5.831, 0.117, 15.855], [10.672, 0.518, 18.272], [5.501, 4.114, 20.387], [5.247, 2.458, 16.885], [9.437, 2.386, 16.573], [5.265, 5.216, 16.478], [8.583, 7.725, 19.656], [3.03, 5.111, 15.035], [9.055, 5.118, 17.447], [2.918, 6.629, 14.467]]}, "run_times": ["melt and quench of 2 cells with the learned potential PET-MAD, 64 runs (177 atoms): 2,100 to 5,420 s each on 4 vCPUs (AMD EPYC, Intel Xeon).", "r²SCAN relaxation, 127 runs (177 atoms): 115 to 738 s each on 16 vCPUs (AMD EPYC, Intel Xeon).", "HSE06 single point, 4 runs (177 atoms): 435 to 541 s each on 16 vCPUs (AMD EPYC)."]}